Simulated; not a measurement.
{"formula": "LaLuO3", "space_group": "Pnma", "property": "spin–orbit splittings at the band edges", "method": {"name": "r²SCAN with spin–orbit coupling", "program": "dft", "known_error": "In our tests on 11 semiconductors with no atom heavier than tellurium, r²SCAN's split-off energies were typically 5% under the measured ones (in Carrier and Wei, arXiv:cond-mat/0403409), while its gaps are usually too narrow, and its spin splittings have had only one test against measurement (Sakano et al., arXiv:1205.3005)."}, "notes": ["The bands, and so the gap, were made self-consistent with spin–orbit coupling, with no atom moved.", "The crystal has an inversion, which with time reversal keeps every level twofold, so no band's spins are split.", "r²SCAN puts lutetium's filled 4f level too high, so it may form the valence top here or mix into it, where a real crystal's doesn't.", "The remaining notes are on the crystal's structure and ground state.", "The gap in r²SCAN is typically 20 to 30% too narrow, by our tests."], "values": {"r²SCAN_gap_without_the_coupling_eV": 4.65, "r²SCAN_gap_with_the_coupling_eV": 4.44, "valence_top_at": "Γ", "conduction_bottom_at": "Γ", "valence_spin_splitting_meV": 0, "valence_spin_splitting_coefficient_α_eV_Å": 0, "conduction_spin_splitting_meV": 0, "conduction_spin_splitting_coefficient_α_eV_Å": 0}, "measured": ["Measured: optical gap 5.6 eV (perovskite)."], "structure": {"cell": {"a": 6.007, "b": 8.373, "c": 5.819}, "sites": [["La", "4c", 0.049, 0.25, 0.4856], ["Lu", "4a", 0, 0, 0], ["O", "4c", 0.4496, 0.25, 0.6199], ["O", "8d", 0.1964, 0.5637, 0.6947]], "relaxed_in": "r²SCAN", "starting_structure": "a calculated one from the Materials Project"}, "ground_state": {"method": "r²SCAN", "program": "dft", "energy_above_hull_meV_per_atom": 0, "magnetic_order": "none"}, "notes_on_the_results": {"notes": ["Without the coupling, neither edge is a threefold level that lies clear of the other bands, so no split-off energy is given."]}, "run_times": {"this_property": ["r²SCAN+SOC single point with band energies (20 atoms, 36 k-points, with a search for the band edges): 5.3 min on 16 vCPUs (AMD EPYC)."]}}